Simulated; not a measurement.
{"formula": "Na2LiVCl6", "space_group": "R3", "property": "effective masses", "method": {"name": "r²SCAN+U without spin–orbit coupling or phonons, as the bare bands' conductivity masses, averaged over each edge's carriers at 300 K", "program": "The DFT code and BoltzTraP2 26.3.1"}, "notes": ["A carrier's mass is the harmonic mean over directions.", "The distance to the next band is the least at one k-point, among the states within 0.1 eV of the edge.", "A density-of-states mass is that of one band with both spins which would hold as many carriers.", "The moments are held in their order, which a real crystal may have lost at 300 K. Another order, even of nearly the same energy, can halve or double a heavy mass.", "These masses can depend strongly on the U, and with the same U two codes differed by a quarter in one of our tests. Real carriers in such a crystal may hop as small polarons, which are left out.", "Coordinates of k are in the reciprocal axes of the conventional cell.", "The remaining notes are on the crystal's structure and ground state.", "In our tests on five chlorides and bromides, the gap in r²SCAN with a U was up to 1.5 eV too narrow.", "r²SCAN+U can choose the wrong magnetic order, or give one to a crystal that really has none."], "caution": "Some of these results are doubtful; see the notes after them.", "structure": {"cell": {"a": 6.664, "c": 17.198}, "sites": [["Na", "3a", 0, 0, 0], ["Na", "3a", 0, 0, 0.4911], ["Li", "3a", 0, 0, 0.2124], ["V", "3a", 0, 0, 0.6993], ["Cl", "9b", 0.0122, 0.398, 0.4428], ["Cl", "9b", 0.0657, 0.7103, 0.2817]], "relaxed_in": "r²SCAN+U (U = 1 eV on V)", "starting_structure": "a calculated one from the Alexandria database"}, "values": {"electron_mass_mₑ": 8.2, "electron_masses_by_direction_mₑ": {"in the ab plane": 8.0, "along c": 8.7}, "electron_density_of_states_mass_mₑ": 3.7, "effective_density_of_conduction_states_at_300_K_per_cm3": 1.8e+20, "conduction_bottom_at": "Γ", "distance_to_the_next_conduction_band_of_its_spin_eV": 1.49, "distance_to_the_conduction_bottom_of_the_other_spin_eV": 1.24, "hole_mass_mₑ": 6.8, "hole_masses_by_direction_mₑ": {"in the ab plane": 5.2, "along c": 19}, "hole_density_of_states_mass_mₑ": 8.9, "effective_density_of_valence_states_at_300_K_per_cm3": 6.7e+20, "valence_top_at": "zone-boundary point k = (0, 0.5, 1)", "distance_to_the_next_valence_band_of_its_spin_eV": 0.01, "distance_to_the_valence_top_of_the_other_spin_eV": 0.9}, "ground_state": {"method": "r²SCAN+U", "program": "dft", "energy_above_hull_meV_per_atom": 21, "magnetic_order": "ferromagnetic", "kind_of_order_is_decided_in_this_method": false}, "notes_on_the_results": {"notes": ["The gap of these bands, 1.51 eV, is well under HSE06's, 2.97, but HSE06 can overstate the gaps of such compounds, so either may be the nearer.", "The remaining notes are on the crystal's structure and ground state.", "The magnetic order is undecided, since the lowest states are too close to rank with confidence.", "The gap depends on the order: in r²SCAN+U and on the same k-points, another state, with opposed spins and no net moment, has a gap that is 0.11 eV wider."], "on_the_method": {"known_error": "We have no test on magnets or on bands as narrow as its electrons' and holes', whose masses depend strongly on the functional and the U, and whose real carriers often hop as small polarons."}}, "run_times": {"this_property": ["r²SCAN+U single point with band energies, 6 runs (10 atoms, 6×6×6 k-mesh, spin-polarised): from 8 s (bands at 56 k-points) to 58 s (bands at 320 k-points) on 16 vCPUs, summing to 2.9 min.", "BoltzTraP2, band interpolation and Boltzmann transport (10 atoms, 3 bands, 331 irreducible k-points): 5 s on 4 vCPUs (Intel Xeon).", "Together these used 47 vCPU-minutes."]}}